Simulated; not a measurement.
{"formula": "Cs2BeSe2", "space_group": "Cmmm", "property": "lattice thermal conductivity", "of": {"temperature_K": 300}, "method": {"name": "the phonons' Boltzmann equation by relaxation times, with three-phonon and isotope scattering, and wave-like tunnelling between branches, on forces from r²SCAN+rVV10", "program": "The DFT code and phono3py 4.13, with our own scripts for the force constants", "known_error": "In our tests near 300 K, some in PBEsol, crystals that were too anharmonic for this method or had imaginary modes came out at 0.3 to 4 times the measured value."}, "notes": ["The crystal is taken as perfectly ordered, and any mixing of its elements on one kind of site, as in a solid solution, would usually lower the conductivity, and greatly if their masses differ widely.", "Wavevectors q are in the reciprocal axes of the conventional cell.", "The remaining notes are on the crystal's structure and ground state.", "The gap in r²SCAN+rVV10 is typically 20 to 30% too narrow, by our tests."], "caution": "Some of these results are doubtful; see the notes after them.", "structure": {"cell": {"a": 8.066, "b": 9.49, "c": 4.622}, "sites": [["Cs", "4i", 0, 0.2164, 0], ["Be", "2c", 0.5, 0, 0.5], ["Se", "4h", 0.2552, 0, 0.5]], "relaxed_in": "r²SCAN+rVV10", "starting_structure": "a calculated one, made by putting other elements into a structure from the Materials Project or the Crystallography Open Database and relaxing it with the learned potential PET-OMat"}, "values": {"conductivity_W_per_m_K": null}, "ground_state": {"method": "r²SCAN+rVV10", "program": "dft", "energy_above_hull_meV_per_atom": 84, "magnetic_order": "none"}, "notes_on_the_results": {"notes": ["The conductivity isn't settled, since the fitted force constants give imaginary phonons, among them a long sound wave of 2i cm⁻¹ at q = (0, 0, 1/13) (in the Brillouin zone of Cmmm), moving the atoms mostly along a, with 61% of its kinetic energy on Cs and 37% on Se, which may be the fit's error or a real instability.", "With the imaginary modes simply left out, phono3py gives 0.86 W/(m K) at 300 K, as a mean over directions, with principal values from 0.57 to 1.1. That is by relaxation times and tunnelling, and without four-phonon scattering. It may be far off, and counts as no value. In our test in DFT, five real crystals with modes of up to 110i cm⁻¹ came out at 0.3 to 1.9 times their measured conductivities.", "A separate calculation of its harmonic spectrum, by frozen waves, found no imaginary mode at its own wavevectors.", "The remaining notes are on the crystal's structure and ground state.", "The crystal's relaxation began in space group Pbam with 10 atoms in the primitive cell, and ended within 0.03 Å of the higher symmetry of space group Cmmm.", "The crystal lies 84 meV per atom above another structure of this formula, one built by analogy with a form of Cs₂BeO₂, in space group P2_1/c."]}, "run_times": {"this_property": ["Drawing of randomly displaced supercells: 1 s on 4 vCPUs (AMD EPYC).", "r²SCAN+rVV10 single point, 86 runs: from 5 s to 36 s (both of those: 30 atoms, 2×2×2 k-mesh) on 16 vCPUs, summing to 20 min.", "r²SCAN+rVV10 single point, 56 runs: from 10 s (20 atoms, 8 k-points) to 44 s (25 atoms, 2×2×2 k-mesh) on 4 vCPUs (Intel Xeon), summing to 20 min.", "r²SCAN DFPT permittivity and Born charges with their ground state (5 atoms, 54 k-points, further k-points of its own for the field's response): 22 s on 4 vCPUs (Intel Xeon).", "phono3py, harmonic phonons, after a fit of force constants to given forces (5 atoms, 2,754 q-points): 10 s on 16 vCPUs (AMD EPYC).", "phono3py, phonon Boltzmann transport by relaxation times with three-phonon scattering, after a fit of force constants to given forces (5 atoms, 2,754 q-points): 3.1 min on 16 vCPUs (AMD EPYC).", "Together these used 7.5 vCPU-hours."]}}